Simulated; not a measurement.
{"formula": "V5Rh4Ir", "space_group": "P4/mmm", "property": "a calculation that gave no result", "of": {"calculation": "the spins' linear response", "settings": {"transition": "Néel", "functional": "r2SCAN"}}, "method": {"name": "the spins' linear response, for the crystal as relaxed in r²SCAN", "program": "dft"}, "caution": "The crystal's structure or ground state is in some doubt; see the notes after the results.", "structure": {"cell": {"a": 2.734, "c": 18.082}, "sites": [["V", "1a", 0, 0, 0], ["V", "2g", 0, 0, 0.1997], ["V", "2g", 0, 0, 0.3998], ["Rh", "2h", 0.5, 0.5, 0.1006], ["Rh", "2h", 0.5, 0.5, 0.2983], ["Ir", "1d", 0.5, 0.5, 0.5]], "relaxed_in": "r²SCAN", "starting_structure": "a calculated one from the Alexandria database"}, "ground_state": {"method": "r²SCAN", "program": "dft", "energy_above_hull_meV_per_atom": 51, "magnetic_order": "antiferromagnetic", "kind_of_order_is_decided_in_this_method": false}, "notes_on_the_results": {"notes": ["The calculation in r²SCAN gave no ordering temperature. In this calculation the moments die, so there is nothing to couple.", "The remaining notes are on the crystal's structure and ground state.", "The magnetic order is undecided, since the lowest states are too close to rank with confidence. DFT often gives a metal weak moments that the real one lacks, so this one's may not be real."]}, "run_times": {"this_calculation": ["r²SCAN single point (10 atoms, 98 k-points, spin-polarised, light settings): 23 s on 4 vCPUs (AMD EPYC)."]}}